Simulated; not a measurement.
{"formula": "FeGe2", "space_group": "I4/mcm", "property": "relaxed structure and ground state", "method": {"name": "optB86b-vdW", "program": "VASP 6.6.1", "in_general": "The crystal is relaxed with density functional theory in VASP, a plane-wave PAW code, using optB86b-vdW, a nonlocal van der Waals functional, with spin. DFT starts from a learned potential's guess (PET-MAD or PET-OMat) where that lies near the starting structure, and from the starting structure too where the guess goes far. A few collinear magnetic orders are tried wherever a moment survives, and the relaxation keeps the starting symmetry unless such an order lowers it. All this is at 0 K, for perfectly ordered crystals, without zero-point energy, spin–orbit coupling or a Hubbard U. VASP gives the energies, forces and stresses, and our own optimiser moves the atoms and the cell, with the stress corrected for the finite cutoff.", "caveats": ["This functional's exchange is a GGA's, which makes a magnetic insulator's gap far too narrow, or closes it. In our test rev-vdW-DF2 gave NiCl₂ 1.0 eV, where HSE06 gave 4.2."]}, "notes": ["This functional's exchange is a GGA's, which makes a magnetic insulator's gap far too narrow, or closes it. In our test rev-vdW-DF2 gave NiCl₂ 1.0 eV, where HSE06 gave 4.2."], "values": {"volume_Å3_per_atom": 14.1, "density_g_per_cm3": 7.89, "band_gap_eV": 0.0, "magnetic_order": "antiferromagnetic", "net_spin_moment_μB_per_formula_unit": 0.0, "largest_atomic_spin_moment_μB": 1.47}, "structure": {"cell": {"a": 5.868, "c": 4.914}, "sites": [["Fe", "4a", 0, 0, 0.25], ["Ge", "8h", 0.1561, 0.6561, 0]], "relaxed_in": "optB86b-vdW", "starting_structure": "a calculated one from the Materials Project", "before_relaxation": {"space_group": "I4/mcm", "cell": {"a": 5.919, "c": 4.903}, "sites": [["Fe", "4a", 0, 0, 0.25], ["Ge", "8h", 0.1549, 0.6549, 0]]}}, "notes_on_the_results": {"notes": ["Relaxed FeGe₂: space group I4/mcm, 6 atoms in the primitive cell, 14.10 Å³ per atom, 7.89 g/cm³", "Neighbours: Fe has 2 Fe at 2.46 Å and 8 Ge at 2.53 Å. Ge has 4 Fe at 2.53 Å and 3 Ge (1 at 2.59 and 2 at 2.91 Å).", "Elemental Fe couldn't be calculated in optB86b-vdW, so there is no formation energy.", "Magnetism: antiferromagnetic, with no net moment. Spins are parallel out to 2.46 Å, and opposed in all of the Fe–Fe pairs at 4.15 Å and in all at 4.82 Å. The spins form alternating (100) layers, 2.9 Å apart. The moments within atomic spheres, whose radii are about 0.4 of each atom's shortest bond and so grow with it, are Fe ±1.47 μB.", "This is the lowest state found from 17 collinear starts. On the structure relaxed from parallel spins, rougher runs with fewer k-points give the states these energies in meV per Fe, by the share of Fe–Fe pairs that are opposed: this order (none at 2.47 Å, all at 4.13 Å and none at 5.85 Å), −27; none at 2.47 Å, half at 4.13 Å and all at 5.85 Å, −23; none at 2.47 Å, 3/4 at 4.13 Å and half at 5.85 Å, −19.6; none at 2.47 Å, half at 4.13 Å and half at 5.85 Å, −10.8; parallel, 0; all at 2.47 Å, all at 4.13 Å and none at 5.85 Å (0.9 μB on Fe), +132. With each relaxed and with the full k-points, this state lies 23 meV per Fe below parallel spins. The list leaves out further states, from +44 up.", "Band gap (optB86b-vdW): none, as the valence and conduction bands overlap, by at least 0.53 eV. The density of states at the Fermi level, averaged over about 0.1 eV, is 0.28 per eV per atom."]}, "run_times": {"this_calculation": ["VASP, optB86b-vdW single point, 20 runs: from 31 s (6 atoms, 45 k-points, spin-polarised, light settings) to 9.1 min (12 atoms, 180 k-points, spin-polarised, light settings) on 16 vCPUs, summing to 54 min.", "VASP, optB86b-vdW single point, 4 runs (24 atoms, spin-polarised, light settings): from 3.2 min (72 k-points) to 7.4 min (96 k-points) on 32 vCPUs, summing to 21 min.", "The learned potential PET-OMat, finite-difference Hessian to precondition DFT's relaxation, 6 runs: from 7 s (12 atoms) to 9 s (6 atoms) on 4 vCPUs (Intel Xeon), summing to 48 s.", "VASP, optB86b-vdW relaxation, 6 runs (spin-polarised): from 2.6 min (6 atoms, 6×6×6 k-mesh, 3 steps) to 18 min (6 atoms, 576 k-points, 9 steps) on 16 vCPUs, summing to 59 min.", "VASP, optB86b-vdW single point with band energies (12 atoms, 256 k-points, bands at 396 k-points, spin-polarised): 43 min on 16 vCPUs (Intel Xeon).", "Together these used 53 vCPU-hours."]}}